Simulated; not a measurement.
{"formula": "YZrAs2", "space_group": "R-3m", "property": "Bader charges", "method": {"name": "r²SCAN, with Bader's analysis of the density", "program": "our DFT code", "known_error": "In our tests on over 100 crystals, our DFT code's and VASP's mean charges of an element differed by 0.01 e in the median, and by about 0.3 e at most, in perchlorates, where our DFT code's match a calculation with all the electrons."}, "notes": ["A Bader charge is not an oxidation state: in a salt it's usually smaller, and in an alloy it also counts how the atoms share the space.", "Our own script averages the atoms' charges, and gives any maximum of the density on a bond between two like atoms of a non-metal or metalloid to those atoms.", "Electrons between the atoms, as in an electride, count as an atom's unless the density has a maximum there."], "structure": {"cell": {"a": 3.961, "c": 19.627}, "sites": [["Y", "3a", 0, 0, 0], ["Zr", "3b", 0, 0, 0.5], ["As", "6c", 0, 0, 0.2454]], "relaxed_in": "r²SCAN", "starting_structure": "a calculated one from the Alexandria database"}, "values": {"mean_charges_e": {"Y": 1.75, "Zr": 1.74, "As": -1.75}, "mean_basin_volumes_Å3": {"Y": 15.3, "Zr": 14.8, "As": 29.4}}, "ground_state": {"method": "r²SCAN", "program": "our DFT code", "energy_above_hull_meV_per_atom": 26, "magnetic_order": "none"}, "run_times": {"this_property": ["Our DFT code, r²SCAN single point with Bader charges (4 atoms, 2,704 k-points): 20 s on 4 vCPUs (AMD EPYC)."]}}